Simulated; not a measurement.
{"formula": "Ag5Zn8", "space_group": "I-43m", "property": "optical response and colour of a metal", "method": {"name": "r²SCAN", "program": "dft", "known_error": "In our tests on 21 metals, its reflectance near 633 nm missed the measured one by 4 percentage points in the median, but by 19 to 28 in copper, TiN and AuAl₂, and in an earlier test by 38 in VN."}, "notes": ["The spectrum is that of independent particles, without local fields or spin–orbit coupling. The free electrons' damping isn't calculated, but taken as 0.1 eV. The transitions between bands are smeared by 0.1 eV, and their lifetimes, which would smooth peaks and dips, are left out.", "A reflectance is a flat surface's at normal incidence, and the colour is that of its mirror reflection in daylight. They and ε are means over polarisations. The film is free-standing and has that mean ε, and the sunlight is AM1.5G. The sphere is far smaller than the wavelength, and a value for a range is a mean over photon energy. The dip is the lowest clear local minimum from 390 to 750 nm, and its place is only rough.", "r²SCAN puts the filled d bands of Ag too high, so any transitions from them begin too low, in a true metal by some tenths of an eV.", "The lowest plasmon is taken as the first energy at which ε₁ rises through zero with an ε₂ under 2, or under 5 if that zero is sharp. The strongest peak of energy loss can lie far higher. Over 8 eV ε₁ often grazes zero, so the plasmon can be many eV wide, and another zero could have counted. Its energy hasn't been tested against measurement."], "values": {"unscreened_plasma_energy_of_free_electrons_eV": 5.99, "lowest_plasmon_eV": 9.6, "interband_onset_eV": null, "reflectance_percent": {"450 nm": 74, "550 nm": 73, "633 nm": 72, "650 nm": 72}, "permittivity_at_633_nm": {"ε1": -17, "ε2": 29}, "dip_in_reflectance": {"wavelength_nm": 620, "reflectance_percent": 71}, "interband_ε2": {"0.5 eV": 23, "0.75 eV": 27, "1 eV": 48, "1.25 eV": 79, "1.5 eV": 53, "2 eV": 28, "3 eV": 11, "5 eV": 2.6}, "plasmonic_quality_−ε1/ε2_at_633_nm": 0.6, "colour_CIELAB": {"L*": 88, "a*": -1, "b*": -1, "C*": 2}, "sunlight_absorbed_by_an_opaque_piece_percent": 26, "daylight_through_a_10_nm_film_percent": 13, "absorption_of_a_small_sphere_in_water_um2_per_um3": {"400 to 700 nm": 9.0, "700 to 1350 nm": 2.3}, "mean_interband_ε2_from_800_to_2500_nm": 48}, "structure": {"cell": {"a": 9.29}, "sites": [["Ag", "8c", 0.1796, 0.1796, 0.1796], ["Ag", "12e", 0.3537, 0, 0], ["Zn", "8c", 0.391, 0.391, 0.391], ["Zn", "24g", 0.1856, 0.1856, 0.4703]], "relaxed_in": "r²SCAN", "starting_structure": "a measured one from the Crystallography Open Database"}, "ground_state": {"method": "r²SCAN", "program": "dft", "energy_above_hull_meV_per_atom": 16, "magnetic_order": "none"}, "notes_on_the_results": {"notes": ["The mean ε₁ first rises through zero at 0.82 eV, but with an ε₂ of 39 that is too damped to count as a plasmon. The lowest zero that is sharp, or has little loss, is the plasmon at 9.60 eV.", "Up to 8 eV, the mean ε₂ of the transitions between bands has a local peak of 80 at 1.3 eV. It is already over 1 at 0.3 eV, the lowest energy that is looked at, so no onset is given. A clear window, in which it stays under 1 just above the plasmon, is looked for only where the plasmon lies under 5 eV.", "The absorption of a small sphere of it in water has no strong, clear peak between 0.5 and 5 eV, but rises to 206 μm² per μm³ by 5 eV. The sphere's plasmon needs ε₁ near −3.5 and a small ε₂."]}, "run_times": {"this_property": ["r²SCAN single point with independent-particle optics (26 atoms, 6×6×6 k-mesh, 121 empty bands): 61 min on 4 vCPUs (AMD EPYC)."]}}